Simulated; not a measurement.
{"material": "monolayer Bi₂Te₃ on NiTe₂", "family": "contacts to monolayer semiconductors", "design": {"channel": "Bi2Te3", "contact": "NiTe2", "face": null}, "system": "monolayer Bi₂Te₃ on NiTe₂", "channel": "Bi₂Te₃", "contact": "NiTe₂", "contact_structure": "1T", "contact_face": "(0001)", "method": "One unstrained sheet on a slab of the contact, relaxed in r²SCAN+rVV10 by our DFT code, with 0.1 eV of Gaussian smearing, from a structure that the learned potential PET-MAD had chosen and relaxed. The Fermi level and the electrostatic potential are from r²SCAN+rVV10 single points in our DFT code. The work of separation is from r²SCAN+rVV10 single points on the whole and its two parts, in our DFT code. The free sheet's HSE06 band edges, from our DFT code, with spin–orbit shifts from HSE06 runs with and without the coupling in our DFT code, are placed by the electrostatic potential at the sheet's innermost atoms. The values are the cells' weighted mean. The check against measurements used spin–orbit shifts from r²SCAN+rVV10 in VASP, and wasn't repeated with the shifts that are used here.", "check_against_measurements": {"summary": "Against published spectra of 18 monolayers on clean conductors (such as those of Bruix et al.), hole barriers were 0.20 eV off (root mean square, and 0.64 at worst), and the change from one channel to another 0.13 eV off, while three monolayer transistors' electron barriers (Xing et al. and Liu et al.) were 0.16 to 0.63 eV under the calculated ones. The change from one contact to another is much less sure: in those spectra it was 0.23 eV off, no better than predicting no change (0.20), and in devices, mostly of thicker flakes that were calculated as one sheet, it was 0.34 eV off against 0.42, a gain that rests on one laboratory's series, with only 5 of 14 large calculated changes measured at half their size or more. One more measured contact gave no result, as its relaxation didn't settle. A later comparison, with one spectrum each of MoSSe, WSSe, PtTe₂, phosphorene, arsenene and PbI₂ (such as that of Sakano et al.), was worse: their hole barriers were 0.38 eV off (0.73 for phosphorene), and a change of channel 0.41 eV, against 0.73 for predicting none. Beyond those, only the dichalcogenides of Mo and W, PtSe₂, InSe and GaSe were compared. The other properties, the metallic compounds and most of the other contacts weren't.", "properties": {"electron barrier": {"bar": "missed, with an error of 0.23 eV in a change of contact in spectra, against 0.20 for predicting no change, though it met the bar in devices and, over all the spectra, for a change of channel", "least_change_taken_as_resolved": "0.45 eV"}, "hole barrier": {"bar": "missed, with an error of 0.23 eV in a change of contact in spectra, against 0.20 for predicting no change, though it met the bar in devices and, over all the spectra, for a change of channel", "least_change_taken_as_resolved": "0.45 eV"}}, "failed": {"a barrier's change between two contacts, against spectra": "an error in a change of 0.23 eV, against a bar of 0.40 and 0.20 for predicting no change, though it beat that against devices"}}, "limits": "This is an ideal, clean and static contact to an undoped sheet, unlike a metal that is evaporated straight onto one. The free sheet's edges are moved rigidly, which leaves out the contact's screening of the gap and the mixing of their states. Barriers read from transistors can be far lower. Only pure Fe, Co and Ni have spin, and no charge density wave is looked for, though a contact's free top layer can relax into one. The sheet can shift one thin slab's work function by up to about 0.3 eV.", "caution": "Some of these results are doubtful; see the notes after them.", "definitions": "The electron barrier is the sheet's conduction edge less the Fermi level, and the hole barrier the Fermi level less its valence edge. The spacing is between the two facing planes of atoms. The work of separation parts the two without letting either relax.", "free_sheet": {"structure": "quintuple layer", "lattice_A": [4.372, 4.372], "ionisation_energy_eV": 5.577, "electron_affinity_eV": 5.139}, "values": {"electron_barrier_eV": -0.579, "hole_barrier_eV": 1.017, "work_function_of_slab_underside_eV": 4.661, "vacuum_level_change_on_adding_sheet_eV": -0.076, "rigid_work_of_separation_J_per_m2": 0.292, "spacing_between_outer_planes_A": 3.388}, "cells": [{"contact_thickness": "2 layers", "contact_strains": [0.0014, 0.0014], "area_A2": 115.88, "weight": 1, "values": {"electron_barrier_eV": -0.579, "hole_barrier_eV": 1.017, "work_function_of_slab_underside_eV": 4.661, "vacuum_level_change_on_adding_sheet_eV": -0.076, "rigid_work_of_separation_J_per_m2": 0.292, "spacing_between_outer_planes_A": 3.388}, "largest_force_eV_per_A": 0.035, "structure_from_learned_potential": {"cell_A": [[-2.186, 11.359, 0.0], [-8.744, -7.573, 0.0], [0.0, 0.0, 32.993]], "symbols": ["Bi", "Bi", "Te", "Te", "Te", "Bi", "Bi", "Te", "Te", "Te", "Bi", "Bi", "Te", "Te", "Te", "Bi", "Bi", "Te", "Te", "Te", "Bi", "Bi", "Te", "Te", "Te", "Bi", "Bi", "Te", "Te", "Te", "Bi", "Bi", "Te", "Te", "Te", "Te", "Te", "Te", "Te", "Te", "Te", "Te", "Te", "Te", "Ni", "Ni", "Ni", "Ni", "Ni", "Ni", "Ni", "Ni", "Ni", "Te", "Te", "Te", "Te", "Te", "Te", "Te", "Te", "Te", "Te", "Te", "Te", "Te", "Te", "Te", "Te", "Te", "Te", "Ni", "Ni", "Ni", "Ni", "Ni", "Ni", "Ni", "Ni", "Ni", "Te", "Te", "Te", "Te", "Te", "Te", "Te", "Te", "Te"], "positions_A": [[-8.725, 5.706, 24.263], [-8.736, 8.234, 20.1], [-6.553, 6.972, 22.166], [-8.768, 5.665, 18.409], [-8.734, 8.223, 25.993], [-10.907, 9.494, 24.266], [-10.903, 12.012, 20.104], [-8.723, 10.743, 22.176], [-10.915, 9.508, 18.339], [-10.894, 12.021, 25.993], [-6.546, 9.493, 24.272], [-6.514, 12.014, 20.145], [-4.35, 10.759, 22.233], [-6.541, 9.504, 18.392], [-6.538, 12.018, 25.988], [-8.721, 13.274, 24.26], [-8.718, 15.8, 20.134], [-6.527, 14.552, 22.172], [-8.668, 13.253, 18.399], [-8.721, 15.806, 25.976], [-2.162, 9.486, 24.275], [-2.176, 12.006, 20.157], [0.031, 10.748, 22.177], [-2.175, 9.506, 18.396], [-2.164, 12.024, 25.99], [-4.346, 13.286, 24.274], [-4.336, 15.818, 20.113], [-2.175, 14.558, 22.184], [-4.334, 13.283, 18.399], [-4.36, 15.825, 25.99], [-6.536, 17.068, 24.258], [-6.542, 19.618, 20.154], [-4.336, 18.343, 22.179], [-6.542, 17.131, 18.418], [-6.539, 19.591, 25.987], [-1.466, 7.564, 15.092], [-4.378, 5.001, 15.005], [-0.726, 3.762, 15.087], [-7.321, 2.566, 15.029], [-3.676, 1.242, 15.061], [0.003, 0.029, 15.069], [-6.547, -1.25, 15.098], [-5.062, 8.812, 15.059], [-7.97, 6.336, 15.024], [-2.173, 5.456, 13.762], [-5.122, 2.916, 13.709], [-1.477, 1.682, 13.752], [-8.018, 0.419, 13.777], [-4.368, -0.871, 13.755], [-2.887, 9.261, 13.753], [-7.287, -3.352, 13.767], [-5.797, 6.724, 13.708], [-8.753, 4.243, 13.718], [-8.74, -1.676, 12.477], [-2.923, 3.363, 12.448], [-8.043, -5.441, 12.452], [-5.834, 0.8, 12.454], [-2.181, -0.43, 12.46], [-9.454, 2.115, 12.457], [-5.1, -2.959, 12.45], [-3.602, 7.16, 12.448], [-6.559, 4.627, 12.415], [-1.457, 7.573, 9.612], [-4.372, 5.048, 9.612], [-0.729, 3.786, 9.612], [-7.287, 2.524, 9.612], [-3.643, 1.262, 9.612], [0.0, 0.0, 9.612], [-6.558, -1.262, 9.612], [-5.101, 8.835, 9.612], [-8.015, 6.31, 9.612], [-2.186, 5.469, 8.329], [-5.101, 2.945, 8.329], [-1.457, 1.683, 8.329], [-8.015, 0.421, 8.329], [-4.372, -0.841, 8.329], [-2.915, 9.256, 8.329], [-7.287, -3.366, 8.329], [-5.829, 6.731, 8.329], [-8.744, 4.207, 8.329], [-8.744, -1.683, 7.0], [-2.915, 3.366, 7.0], [-8.015, -5.469, 7.0], [-5.829, 0.841, 7.0], [-2.186, -0.421, 7.0], [-9.473, 2.104, 7.0], [-5.101, -2.945, 7.0], [-3.643, 7.152, 7.0], [-6.558, 4.628, 7.0]]}, "structure_after_dft": {"cell_A": [[-2.186, 11.359, 0.0], [-8.744, -7.573, 0.0], [0.0, 0.0, 32.993]], "symbols": ["Bi", "Bi", "Te", "Te", "Te", "Bi", "Bi", "Te", "Te", "Te", "Bi", "Bi", "Te", "Te", "Te", "Bi", "Bi", "Te", "Te", "Te", "Bi", "Bi", "Te", "Te", "Te", "Bi", "Bi", "Te", "Te", "Te", "Bi", "Bi", "Te", "Te", "Te", "Te", "Te", "Te", "Te", "Te", "Te", "Te", "Te", "Te", "Ni", "Ni", "Ni", "Ni", "Ni", "Ni", "Ni", "Ni", "Ni", "Te", "Te", "Te", "Te", "Te", "Te", "Te", "Te", "Te", "Te", "Te", "Te", "Te", "Te", "Te", "Te", "Te", "Te", "Ni", "Ni", "Ni", "Ni", "Ni", "Ni", "Ni", "Ni", "Ni", "Te", "Te", "Te", "Te", "Te", "Te", "Te", "Te", "Te"], "positions_A": [[-8.728, 5.705, 24.238], [-8.735, 8.239, 20.107], [-6.555, 6.977, 22.186], [-8.745, 5.667, 18.427], [-8.731, 8.225, 25.953], [-10.91, 9.495, 24.236], [-10.913, 12.009, 20.114], [-8.726, 10.747, 22.176], [-10.917, 9.498, 18.358], [-10.9, 12.018, 25.954], [-6.541, 9.498, 24.247], [-6.525, 12.019, 20.15], [-4.354, 10.758, 22.225], [-6.54, 9.503, 18.402], [-6.537, 12.022, 25.961], [-8.721, 13.276, 24.236], [-8.726, 15.799, 20.164], [-6.524, 14.547, 22.192], [-8.685, 13.274, 18.419], [-8.722, 15.804, 25.944], [-2.169, 9.493, 24.251], [-2.174, 12.006, 20.158], [0.021, 10.738, 22.194], [-2.178, 9.499, 18.403], [-2.162, 12.018, 25.965], [-4.347, 13.281, 24.25], [-4.336, 15.81, 20.128], [-2.17, 14.549, 22.186], [-4.337, 13.281, 18.409], [-4.357, 15.817, 25.953], [-6.538, 17.072, 24.235], [-6.545, 19.609, 20.156], [-4.344, 18.338, 22.182], [-6.553, 17.101, 18.441], [-6.544, 19.588, 25.96], [-1.464, 7.569, 15.045], [-4.374, 5.004, 14.976], [-0.734, 3.762, 15.042], [-7.322, 2.557, 14.993], [-3.671, 1.238, 15.025], [-0.005, 0.027, 15.033], [-6.546, -1.258, 15.052], [-5.059, 8.816, 15.025], [-7.978, 6.334, 14.99], [-2.175, 5.461, 13.715], [-5.12, 2.918, 13.682], [-1.479, 1.681, 13.713], [-8.016, 0.416, 13.727], [-4.367, -0.871, 13.718], [-2.89, 9.263, 13.714], [-7.292, -3.357, 13.722], [-5.801, 6.725, 13.682], [-8.757, 4.237, 13.689], [-8.742, -1.679, 12.439], [-2.926, 3.363, 12.427], [-8.046, -5.451, 12.428], [-5.829, 0.801, 12.429], [-2.184, -0.431, 12.438], [-9.456, 2.113, 12.433], [-5.102, -2.962, 12.431], [-3.611, 7.162, 12.424], [-6.561, 4.624, 12.408], [-1.457, 7.573, 9.64], [-4.372, 5.048, 9.64], [-0.729, 3.786, 9.64], [-7.287, 2.524, 9.64], [-3.643, 1.262, 9.64], [0.0, 0.0, 9.64], [-6.558, -1.262, 9.64], [-5.101, 8.835, 9.64], [-8.015, 6.31, 9.64], [-2.186, 5.469, 8.361], [-5.101, 2.945, 8.361], [-1.457, 1.683, 8.361], [-8.015, 0.421, 8.361], [-4.372, -0.841, 8.361], [-2.915, 9.256, 8.361], [-7.287, -3.366, 8.361], [-5.829, 6.731, 8.361], [-8.744, 4.207, 8.361], [-8.744, -1.683, 7.039], [-2.915, 3.366, 7.039], [-8.015, -5.469, 7.039], [-5.829, 0.841, 7.039], [-2.186, -0.421, 7.039], [-9.473, 2.104, 7.039], [-5.101, -2.945, 7.039], [-3.643, 7.152, 7.039], [-6.558, 4.628, 7.039]]}}], "notes_on_the_results": {"notes": ["a negative electron barrier means that there is none, and its size is overstated, by up to 0.79 eV, since in the slab's own method, which has no spin–orbit coupling, that band begins to fill so much later"]}, "run_times": ["starting structure from the learned potential PET-MAD (89 atoms): 19 s on 16 vCPUs (AMD EPYC).", "r²SCAN+rVV10 relaxation in our DFT code (89 atoms): 816 s on 16 vCPUs (AMD EPYC).", "r²SCAN+rVV10 single point in our DFT code (89 atoms): 240 s on 60 vCPUs (AMD EPYC).", "r²SCAN+rVV10 single points on the whole and its two parts in our DFT code (89 atoms): 261 s on 16 vCPUs (AMD EPYC).", "HSE06 run on the free sheet of Bi₂Te₃ for its spin–orbit shifts, without the coupling, started from r²SCAN, in our DFT code (5 atoms): 61 s on 16 vCPUs (Intel Xeon).", "HSE06 run on the free sheet of Bi₂Te₃ for its spin–orbit shifts, with the coupling, started from r²SCAN, in our DFT code (5 atoms): 1,877 s on 16 vCPUs (Intel Xeon)."]}